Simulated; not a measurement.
{"formula": "La5YMg4", "space_group": "P4/mmm", "property": "magnetic moments under pressure", "method": {"name": "r²SCAN, from cells of slightly less and more volume with the shape and atoms relaxed, at 0 K", "program": "dft", "known_error": "In our tests of r²SCAN on three strongly magnetic metals, the net moment's fall with pressure was within 12% of the measured one in two of them, but three times too small in YFe₂, and in 29 crystals whose d ln m/d ln V was 1 or more, another meta-GGA found no magnetic order in half, and typically differed by a factor of two in the rest."}, "caution": "The crystal's structure or ground state is in some doubt; see the notes after the results.", "structure": {"cell": {"a": 3.95, "c": 20.862}, "sites": [["La", "1a", 0, 0, 0], ["La", "2g", 0, 0, 0.1927], ["La", "2g", 0, 0, 0.3856], ["Y", "1d", 0.5, 0.5, 0.5], ["Mg", "2h", 0.5, 0.5, 0.0963], ["Mg", "2h", 0.5, 0.5, 0.2897]], "relaxed_in": "r²SCAN", "starting_structure": "a calculated one from the Alexandria database"}, "values": {"log_moment_slope_with_log_volume": 2.41, "hydrostatic_bulk_modulus_GPa": 33.4}, "ground_state": {"method": "r²SCAN", "program": "dft", "energy_above_hull_meV_per_atom": 18, "magnetic_order": "ferromagnetic", "kind_of_order_is_decided_in_this_method": false}, "notes_on_the_results": {"notes": ["With 2% less and more volume (steps of 0.02 in ln V), and the shape and atoms relaxed, in the same magnetic order, the pressure changes by +0.69 and −0.65 GPa, which is a bulk modulus of 33.4 GPa. Each 1% of volume changes a by 0.30% and c by 0.40%.", "The integral of the spin density's size, which is 0.21 μB per atom, changes by −4.88% when squeezed and by +4.76% when stretched, so d ln m/d ln V is 2.41. The net moment changes by −0.035 and +0.037 μB per formula unit.", "The remaining notes are on the crystal's structure and ground state.", "The magnetic order is undecided, since the lowest states are too close to rank with confidence. DFT often gives a metal weak moments that the real one lacks, so this one's may not be real."]}, "run_times": {"this_property": ["r²SCAN relaxation in a fixed cell, 7 runs (10 atoms, 324 k-points, spin-polarised): from 21 s (1 step) to 56 s (3 steps) on 16 vCPUs (AMD EPYC), summing to 4.0 min."]}}